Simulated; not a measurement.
{"formula": "Rb2BaMgF6", "space_group": "P2_1/c", "property": "band gap", "method": {"name": "HSE06, without phonons or spin–orbit coupling, but for the values that name the coupling", "program": "dft"}, "notes": ["HSE06's band edges were sought on its k-mesh, at points where the ground state's bands lie at or near their edges, and where its own levels pointed to a narrower gap. So a place that symmetry doesn't fix is usually taken from those bands, and is only rough.", "Coordinates of k are in the reciprocal axes of the conventional cell."], "values": {"band_gap_eV": 8.43, "gap_type": "indirect", "valence_top_at": "near k = (0.5, 0.2, 0)", "conduction_bottom_at": "Γ", "least_direct_gap_eV": 8.5, "least_direct_gap_at": "Γ", "band_gap_with_spin_orbit_eV": 8.41}, "structure": {"cell": {"a": 6.355, "b": 6.309, "c": 10.902, "beta": 124.86}, "sites": [["Rb", "4e", 0.2594, 0.0233, 0.7529], ["Ba", "2a", 0, 0, 0], ["Mg", "2d", 0.5, 0, 0.5], ["F", "4e", 0.218, 0.0122, 0.2811], ["F", "4e", 0.2888, 0.6949, 0.0336], ["F", "4e", 0.3447, 0.2501, 0.0348]], "relaxed_in": "r²SCAN", "starting_structure": "a calculated one from the Alexandria database"}, "ground_state": {"method": "r²SCAN", "program": "dft", "energy_above_hull_meV_per_atom": 70, "band_gap_eV": 7.18, "magnetic_order": "none"}, "notes_on_the_results": {"notes": ["The gap with spin–orbit coupling is HSE06's, less the 0.02 eV that the coupling takes from the gap in r²SCAN on this structure."], "on_the_method": {"known_error": "In our tests on 19 halides to which it gave over 6 eV, HSE06 was 2 eV narrower than the measured gap on average."}}, "run_times": {"this_property": ["HSE06 single point with band energies (20 atoms, 18 k-points, bands at 7 k-points): 11 s on 16 vCPUs (AMD EPYC).", "r²SCAN+SOC single point with band energies (20 atoms, 24 k-points, with a search for the band edges over many further k-points): 11 s on 16 vCPUs (AMD EPYC).", "Together these used 5.9 vCPU-minutes.", "Of these, the runs added for a study of the band edges with spin–orbit coupling (methods run: r²SCAN+SOC) used 2.9 vCPU-minutes.", "A calculation may also rest on runs that weren't added for it."]}}